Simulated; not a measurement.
{"formula": "CdZn4Se4S", "space_group": "Imm2", "property": "surface energy and band edges", "of": {"face": "(1 0 0)", "termination": "CdZn4Se4S, with CdZn4Se4S at 2.02 Å beneath it as cut"}, "method": {"name": "r²SCAN on a slab, with HSE06 for the band edges that are marked so", "program": "dft", "known_error": "In our tests on ten faces, ionisation energies were on average 0.4 eV off in HSE06 and 0.8 in r²SCAN, and up to 1.1 and 1.7 too low (MgO), and seven faces' affinities 0.3 and 0.4 eV off on average, and up to 0.9 and 1.2; the surface energy is untested."}, "notes": ["The cut breaks 7.0 Zn–Se (2.45 to 2.46 Å) and 1.7 Cd–S (2.54 Å) bonds per nm², for the two new faces together.", "The slab is bare and stoichiometric. A learned potential (PET-OMat) chose its cut and starting positions, from which r²SCAN relaxed it, with its middle held. A reconstruction may have been missed.", "The remaining notes are on the crystal's structure and ground state.", "The gap in r²SCAN is typically 20 to 30% too narrow, by our tests."], "structure": {"cell": {"a": 4.03, "b": 20.11, "c": 5.722}, "sites": [["Cd", "2a", 0, 0, 0], ["Zn", "4d", 0, 0.203, 0.0213], ["Zn", "4d", 0, 0.4007, 0.0198], ["Se", "4d", 0, 0.105, 0.2758], ["Se", "4d", 0, 0.3016, 0.2743], ["S", "2b", 0, 0.5, 0.2309]], "relaxed_in": "r²SCAN", "starting_structure": "a calculated one from the Materials Project", "slab": {"atoms": 90, "thickness_A": 18.1, "surface_cell": {"a": 5.72, "b": 20.11, "gamma": 90.0}}}, "values": {"surface_energy_J_per_m2": 0.43, "ionisation_energy_eV": 6.0, "electron_affinity_eV": 4.24, "ionisation_energy_hse06_eV": 6.35, "electron_affinity_hse06_eV": 4.05, "gap_at_face_eV": 1.75, "tensile_surface_stress_averaged_over_directions_N_per_m": 0.3, "outer_atoms_move_out_from_slab_middle_A": {"Cd": -0.42, "Zn": -0.49, "Se": 0.15, "S": 0.19}}, "ground_state": {"method": "r²SCAN", "program": "dft", "energy_above_hull_meV_per_atom": 13, "magnetic_order": "none"}, "run_times": {"this_property": ["The learned potential PET-OMat, first guess at the structure, which DFT may not use (10 atoms): 9 s on 4 vCPUs (AMD EPYC).", "The learned potential PET-OMat, screening and relaxations of candidate slabs, 3 runs (at most 128 atoms): from 34 s (1 face) to 2.8 min (14 faces) on 16 vCPUs, summing to 4.0 min.", "r²SCAN single point, 8 runs (cell with vacuum): from 24 s (30 atoms, 20 k-points) to 1.9 min (90 atoms, 6 k-points) on 16 vCPUs (AMD EPYC), summing to 7.8 min.", "r²SCAN single point, 9 runs: from 11 s (10 atoms, 48 k-points) to 1.9 min (60 atoms, 3 k-points, cell with vacuum) on 4 vCPUs, summing to 7.1 min.", "r²SCAN relaxation in a fixed cell, 2 runs (20 atoms, 12 k-points, cell with vacuum, 4 steps): 34 to 37 s each on 4 vCPUs.", "r²SCAN relaxation in a fixed cell, 6 runs (cell with vacuum): from 28 s (30 atoms, 12 k-points, 5 steps) to 1.8 min (90 atoms, 4 k-points, 4 steps) on 16 vCPUs (AMD EPYC), summing to 6.2 min.", "r²SCAN single point with band energies, 4 runs (cell with vacuum): from 65 s (30 atoms, 20 k-points, bands at 33 k-points) to 5.4 min (90 atoms, 6 k-points, bands at 14 k-points) on 16 vCPUs (AMD EPYC), summing to 12 min.", "r²SCAN single point with band energies, 2 runs (10 atoms, bands at 1 k-point): 9 s (48 k-points) and 10 s (25 k-points) on 4 vCPUs (AMD EPYC).", "HSE06 single point (10 atoms, 48 k-points): 15 s on 16 vCPUs (AMD EPYC).", "HSE06 single point, 4 runs (cell with vacuum): from 2.2 min (20 atoms, 9 k-points) to 63 min (60 atoms, 3 k-points) on 16 vCPUs (AMD EPYC), summing to 1.7 h.", "Together these used 36 vCPU-hours.", "These runs were for 4 cuts of its faces together."]}}